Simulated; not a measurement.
{"formula": "BaPd5Bi2", "space_group": "Immm", "property": "Bader charges", "method": {"name": "r²SCAN, with Bader's analysis of the density", "program": "our DFT code", "known_error": "In our tests on over 100 crystals, our DFT code's and VASP's mean charges of an element differed by 0.01 e in the median, and by about 0.3 e at most, in perchlorates, where our DFT code's match a calculation with all the electrons."}, "notes": ["Sites are numbered by element in the order of the structure's list, and are given only where an element's atoms differ by 0.05 e or more.", "A Bader charge is not an oxidation state: in a salt it's usually smaller, and in an alloy it also counts how the atoms share the space.", "Our own script averages the atoms' charges, and gives any maximum of the density on a bond between two like atoms of a non-metal or metalloid to those atoms.", "Electrons between the atoms, as in an electride, count as an atom's unless the density has a maximum there.", "The values leave out spin–orbit coupling."], "structure": {"cell": {"a": 4.312, "b": 7.216, "c": 11.316}, "sites": [["Ba", "2a", 0, 0, 0], ["Pd", "2d", 0.5, 0, 0.5], ["Pd", "8l", 0, 0.1882, 0.3752], ["Bi", "4j", 0.5, 0, 0.2615]], "relaxed_in": "r²SCAN", "starting_structure": "a calculated one from the Alexandria database"}, "values": {"mean_charges_e": {"Ba": 1.29, "Pd": -0.37, "Bi": 0.28}, "charges_of_unlike_sites_e": {"Pd1": -0.27, "Pd2": -0.4}, "mean_basin_volumes_Å3": {"Ba": 25.9, "Pd": 20.2, "Bi": 24.5}}, "ground_state": {"method": "r²SCAN", "program": "our DFT code", "energy_above_hull_meV_per_atom": 66, "magnetic_order": "none"}, "run_times": {"this_property": ["Our DFT code, r²SCAN single point with Bader charges (8 atoms, 540 k-points): 28 s on 4 vCPUs (AMD EPYC)."]}}